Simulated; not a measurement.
{"step": "SiH2I2* → SiHI2* + H*", "covered_by": "(Cp)*, 7 in the cell, or 3.9 a nm²", "abbreviations": {"Cp": "cyclopentadienyl, C5H5"}, "face": "C54-TiSi₂(111)", "about": "Part of a network of reactions for the thermal atomic layer deposition of TiSi2 on itself. The slab was cut from the crystal at rev-vdW-DF2's lattice (a = 4.805, b = 8.267, c = 8.541 Å), and is 6.9 Å thick, with its lowest 42% of atoms held and Si outermost. In rev-vdW-DF2 it had the lowest surface energy of 26 endings of 9 low-index faces that aren't polar, each in its smallest cell, at chemical potentials midway between those of the film's equilibria with its two neighbouring solids. In rev-vdW-DF2's tests of this slab with Cl, CO and an adatom, a finer k-mesh than the energies' moved an energy of adsorption by up to 0.01 eV (1.1%), a wider cell (where the site was the same) by 0.006 eV (0.5%), and more held layers by 0.04 eV (3.5%), where the percentages are of those energies' mean size. The film is taken to be this form of the crystal, though it may grow in another, or be amorphous.", "method": "Plane-wave PAW DFT in our DFT code. rev-vdW-DF2 made the structures and vibrations, from starts that learned potentials proposed, and r²SCAN+rVV10, optB88-vdW and RPBE are single points on those structures. optB88-vdW is close kin to rev-vdW-DF2, so their agreement shows little. RPBE has no dispersion, so it binds large fragments too weakly, to the slab and to each other. A star marks what is adsorbed. Energies are electronic, with no zero-point energy unless they say so. PET-MAD ran with D3 dispersion. The slab is Ti32Si64, with its lowest 40 atoms held, in a cell of 1.82 nm² by 25 Å, with a dipole correction. Its k-mesh is 2×2 shifted for structures and 2×2 shifted for energies, which are extrapolated from a Gaussian smearing of 0.2 eV. Each energy had a search for lower electronic states. rev-vdW-DF2's also tested for a magnet, and the other methods have spin only where it found one. In a bond or a structure the slab's atoms are marked (s) and the layer's (l), and z is from the slab's highest atom under the layer alone. Atoms count as bonded within 1.22 times the sum of their covalent radii plus 0.1 Å, and hollows of different stacking aren't told apart. Wavenumbers are with the slab held still, so by the reduced mass the stretch of a bond to one of its atoms is too low, by up to about half where that atom is much the lighter. The layer is held still too, so the stretch of a heavy atom's bond to one of its light atoms can be several times too low. The layer's copies are spectators, and whatever the equation names is added to them. Every structure has that same count, which stay whole on the slab but are arranged anew, and its energy is taken against the layer alone, as its own search arranged it, which needn't be the lowest way. What is added can squeeze the spectators into the rest of a small cell, which can cost more than on a wide face at this coverage. Only a metal atom that is added, bare or in a complex, may bond to spectators, and not if one of its ligands is their like. Any other bond to one counts as another species, and so as another step. Whether such a layer would form, or last at a process's temperature, isn't tested here. Each reactant and product is at its lowest found, in a cell of its own with the whole layer. But SiH2I2* was sought by landing the free molecule, so a lower form may lie behind a barrier. A path may pass through such a form, and the values still count from the given one.", "the_layer_alone_in_rev-vdW-DF2": {"copies_by_their_bonds": {"C to 1 Si": 6, "C to 1 Si and 1 Ti; H to 1 Ti": 1}}, "search": "The learned potential PET-MAD began 18 scans and 40 guesses with the bonds half made, tried tops in 80 further arrangements of the spectators, and refined the lowest. DFT tried 1 of its lowest paths, and a lower one may exist. Moves between sites, of the spectators too, are taken to be faster than the step.", "known_errors": ["Against 15 barriers of small molecules on Ru, Rh, Ir and NiAl, derived from measurements (three are those of functionals that match molecular beams, one of them RPBE), the mean absolute error was 0.41 eV (46% of the mean size) in rev-vdW-DF2, 0.50 (55%) in r²SCAN+rVV10, 0.35 (39%) in optB88-vdW and 0.16 (18%) in RPBE. On average rev-vdW-DF2 put the 7 from the gas 0.56 eV (77%) too low, the 5 splittings on the surface 0.29 eV (31%) too low and the 3 recombinations 0.28 eV (22%) too high. In rev-vdW-DF2, 29 differences between them of over 0.2 eV (0.87 on average) were 58% off, and 86% had the right sign. So rev-vdW-DF2 missed our pass mark (0.2 eV and 25%, with differences under 50% off and 85% right in sign). RPBE met it. Trends between faces are barely tested. No measured case had a halogen, a precursor or a large ligand, or was on Mo or a silicide.", "That check is of clean faces. Among spectators only two values were checked, water's binding among O on Ru and CO's barrier to burning among O on Rh (with 0.44 of a layer, against the measured 0.5), and the mean absolute error was 0.18 eV (20% of the mean size) in rev-vdW-DF2, 0.33 (37%) in r²SCAN+rVV10, 0.18 (21%) in optB88-vdW and 0.27 (30%) in RPBE. These are too few for a pass.", "A lower arrangement may exist. A fragment that is no step's reactant has seldom had such a start.", "Of 161 random states and tops on covered faces, a search twice as long from another seed found one lower by over 0.1 eV for 29 (18%), by 1.12 eV at most, and only a higher one for 25. It found one for 1 of the 2 that had none.", "In 14 random cases with no spin in the narrower cells, VASP's r²SCAN+rVV10 gave the saddles' heights over their two ends within 0.008 eV of this program's on average (1.0% of their mean size), and 0.04 eV at worst."], "outcome": "On the lowest proposed path DFT couldn't converge this step's saddle, so the barrier is only an estimate, which may be too high or too low. The top is no stationary point: DFT relaxed it with its reacting coordinates held where PET-MAD's path was highest, and with springs on any other bond within the adsorbate that was about to part. ", "reaction_energy_eV": {"covered": {"rev-vdW-DF2": 0.15, "r²SCAN+rVV10": 0.12, "optB88-vdW": 0.17, "RPBE": 0.87, "range": "0.75 eV, 229% of their mean size (0.05 eV without RPBE)", "signs": "agree"}, "clean": {"rev-vdW-DF2": -0.89, "r²SCAN+rVV10": -0.86, "optB88-vdW": -0.79, "RPBE": -0.71}}, "in_rev-vdW-DF2": {"apart": {"SiH2I2*": "it lies clear of the slab", "H*": "H to 1 Si and 1 Ti", "SiHI2*": "Si to 1 Si"}, "at_the_top": {"bonds_to_the_slab_Å": {"I1–Si(s)": [2.73], "I1–Ti(s)": [3.0], "Si2–Si(s)": [2.41, 2.83], "Si2–Ti(s)": [2.61, 2.67], "H3–Ti(s)": [1.91], "H4–Si(s)": [1.82], "H4–Ti(s)": [1.99]}, "own_bonds_Å": {"I1–Si2": 3.0, "Si2–H3": 1.63, "Si2–I5": 2.59}, "bader_charge_e": -0.94, "bader_charges_e": {"I1": -0.3, "Si2": 0.75, "H3": -0.57, "H4": -0.43, "I5": -0.37}, "work_function_eV": {"the_layer_alone": 4.3, "with_it": 4.29}, "wavenumbers_cm-1": "611i 56 64 74 75 80 118 206 241 315 618 629 1093 1130 1407", "to_the_nearest_spectators_Å": ["I1–H(l) 2.80", "I5–H(l) 2.94", "I5–H(l) 3.02"]}}, "notes": ["On the clean face's lowest proposed path DFT found no saddle, as it only falls towards the products, so there is no top to compare.", "SiH2I2* is bound differently on the clean face (I to 1 Ti), so the two faces' values are of unlike states.", "Some of the clean face's values are from a cell of another width.", "In RPBE the reactant lies above the free molecule at this structure, so barriers and rates from that state mean little there."], "doubts": ["The barrier to getting through the layer from the gas has no estimate here, and may be what limits this step.", "Some of these results are doubtful; see the notes after them."], "notes_on_the_results": {"doubts": ["In rev-vdW-DF2 1 of 4 starts of SiH2I2* didn't stay as they were. The lowest of those became SiH2I* + I*, 0.43 eV above the given state, which may be short-lived.", "On PET-MAD 11 of 56 starts of SiH2I2* broke up, so it may split where it reaches the slab, as most of those starts put it in a ready hole in the layer. Its state is only the lowest that stayed whole.", "SiH2I2* on the clean face has a pose 0.46 eV lower in rev-vdW-DF2 that counts as broken, though its Si–H distance is only 2.06 Å, so its energy depends on where a bond is taken to end.", "In rev-vdW-DF2 2 of 5 starts of SiH2I2* on the clean face didn't stay as they were. The lowest of those became SiHI2* + H*, 0.46 eV below the given state, which may be short-lived.", "On PET-MAD 17 of 112 starts of SiH2I2* on the clean face broke up, so it may split as it lands. Its state is only the lowest that stayed whole.", "In rev-vdW-DF2 1 of 4 starts of SiHI2* didn't stay as they were. The lowest of those bonded to a spectator, or changed or pushed off one, 0.07 eV below the given state, which may be short-lived."]}, "run_times": ["a search for a fragment's layers with the learned potential PET-MAD (216 atoms): 9,488 s on 16 vCPUs (AMD EPYC).", "anneals by molecular dynamics, and relaxations with a learned potential, and not DFT (166 atoms): 108 s on one shared H100.", "relaxations with a learned potential, and not DFT (166 atoms): 3 s on one shared H100.", "rev-vdW-DF2 relaxation of a slab in our DFT code, 5 runs (166 atoms): 396 to 1,020 s each on 16 vCPUs (AMD EPYC, Intel Xeon).", "rev-vdW-DF2 single point on a slab in our DFT code, with a search for lower electronic states, 3 runs (166 to 171 atoms): 70 to 288 s each on 16 vCPUs (AMD EPYC).", "a search for a fragment's poses with the learned potential PET-MAD (101 atoms): 769 s on 16 vCPUs (AMD EPYC).", "a search for a step's saddles with the learned potential PET-MAD, 2 runs (101 to 171 atoms): 1,245 to 3,916 s each on 16 vCPUs (AMD EPYC, Intel Xeon).", "a search for a fragment's poses among spectators with the learned potential PET-MAD (171 atoms): 4,164 s on 16 vCPUs (Intel Xeon).", "rev-vdW-DF2 search for a saddle and its ends in our DFT code, with the learned potential PET-MAD choosing the steps (171 atoms): 2,815 s on 16 vCPUs (Intel Xeon).", "r²SCAN+rVV10 single point on a slab in our DFT code, with a search for lower electronic states, 2 runs (166 to 171 atoms): 147 to 215 s each on 16 vCPUs (AMD EPYC, Intel Xeon).", "optB88-vdW single point on a slab in our DFT code, with a search for lower electronic states, 2 runs (166 to 171 atoms): 44 to 61 s each on 16 vCPUs (AMD EPYC).", "RPBE single point on a slab in our DFT code, with a search for lower electronic states, 2 runs (166 to 171 atoms): 34 to 40 s each on 16 vCPUs (AMD EPYC).", "rev-vdW-DF2 force constants of an adsorbate by finite differences in our DFT code (171 atoms): 566 s on 16 vCPUs (AMD EPYC)."]}